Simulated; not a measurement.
{"formula": "La2Pd4Sn3Ge", "space_group": "P-4m2", "property": "relaxed structure and formation energy", "method": {"name": "r²SCAN", "program": "dft", "known_error": "On alloys and other crystals with few anions or none in our tests, it missed measured formation enthalpies by 0.05 eV per atom and volumes by 1.5% on average. Its competing phases and elements may have used any of our builds. Put on one zero, their energies agreed within 0.13 meV per atom in nine of ten, but about one magnetic run in fifty ended in another state."}, "notes": ["A learned potential took the relaxation's first steps, and DFT finished it. No distortion of lower symmetry was looked for, except any that an order of spins or orbitals brings, so the crystal may be unstable against one.", "The values with spin–orbit coupling rest on a further run, with no atom moved. All the others leave it out.", "The hull is built from a list of measured and predicted phases of these elements, in the same method. Most of those were relaxed by a learned potential and then loosely by DFT, which in a few left the potential's cell as it was.", "In our tests the cohesive energies of 22 transition metals missed by 0.4 eV per atom on average, and a compound carries its elements' errors in proportion.", "The states at the Fermi level are averaged over about 0.1 eV.", "A label such as Pd1 counts that element's sites, in the structure's order.", "Our list of phases has no other structure of this formula, so none was compared.", "r²SCAN puts grey tin, the reference for Sn, about 0.1 eV per atom too far below white tin, the metal (against the real difference in Mehl et al., arXiv:2010.07168). So a metal's formation energy can be about 0.1 eV too high for each Sn atom, as our fit to measured intermetallics also finds, with a wide scatter. That changes its energy above the hull only where elemental Sn is a competing phase."], "values": {"formation_energy_eV_per_atom": -0.843, "energy_above_hull_meV_per_atom": 24, "cohesive_energy_eV_per_atom": 4.64, "band_gap_eV": 0.0, "states_at_fermi_level_per_eV_per_atom": 0.54, "unenhanced_sommerfeld_coefficient_mJ_per_K2_per_mol_of_atoms": 1.28, "density_g_per_cm3": 8.53, "volume_Å3_per_atom": 22.04, "magnetic_order": "none", "formation_energy_with_spin_orbit_eV_per_atom": -0.841, "band_gap_with_spin_orbit_eV": 0.0, "states_at_fermi_level_with_spin_orbit_per_eV_per_atom": 0.55, "dimensions_of_bonding": 3, "is_polar": false, "nearest_neighbours_Å": {"Pd–Ge": 2.62, "Pd–Sn": 2.62, "La–Sn": 3.44}, "neighbours": {"La": "6 Sn (2 at 3.44 and 4 at 3.50 Å), 2 Ge at 3.44 Å and 8 Pd (4 at 3.49 and 4 at 3.53 Å) [1 more Sn at 4.04 Å]", "Pd1 and Pd2": "4 Sn at 2.66 Å, 4 Pd at 3.24 Å and 4 La at 3.53 Å", "Pd3": "3 Sn (2 at 2.62 and 1 at 2.63 Å), 2 Ge at 2.62 Å and 4 La at 3.49 Å", "Sn1": "4 Pd at 2.62 Å, 4 Ge at 3.24 Å and 4 La at 3.44 Å", "Sn2": "5 Pd (1 at 2.63 and 4 at 2.66 Å) and 4 La at 3.50 Å [1 more La at 4.04 Å]", "Ge": "4 Pd at 2.62 Å, 4 Sn at 3.24 Å and 4 La at 3.44 Å"}, "lowest_mixture_of_other_formulas": [{"formula": "LaPd2Sn2", "space_group": "P4/nmm", "share_of_atoms": 0.75, "formation_energy_eV_per_atom": -0.861, "structure_is_by_analogy": true}, {"formula": "LaPd2Ge2", "space_group": "I4/mmm", "share_of_atoms": 0.25, "formation_energy_eV_per_atom": -0.886, "structure_is_from": "the Materials Project"}], "energy_above_that_mixture_meV_per_atom": 24}, "structure": {"cell": {"a": 4.584, "c": 10.489}, "sites": [["La", "2g", 0, 0.5, 0.2559], ["Pd", "1a", 0, 0, 0], ["Pd", "1b", 0.5, 0.5, 0], ["Pd", "2g", 0, 0.5, 0.6204], ["Sn", "1c", 0.5, 0.5, 0.5], ["Sn", "2g", 0, 0.5, 0.871], ["Ge", "1d", 0, 0, 0.5]], "relaxed_in": "r²SCAN", "before_relaxation": {"source": "a calculated one from the Alexandria database", "space_group": "P-4m2", "cell": {"a": 4.605, "c": 10.566}, "sites": [["La", "2g", 0, 0.5, 0.2543], ["Pd", "1a", 0, 0, 0], ["Pd", "1b", 0.5, 0.5, 0], ["Pd", "2g", 0, 0.5, 0.6217], ["Sn", "1c", 0.5, 0.5, 0.5], ["Sn", "2g", 0, 0.5, 0.8705], ["Ge", "1d", 0, 0, 0.5]]}}, "notes_on_the_results": {"notes": ["The formation energy is relative to double hcp La, fcc Pd (ferromagnetic in r²SCAN, unlike the real metal; the moments lower that metal by about 10 meV per Pd atom), grey Sn and diamond Ge.", "No lower state came from starting with parallel or opposed spins."]}, "run_times": {"relaxation_and_ground_state": ["The learned potential PET-MAD, first guess at the structure, which DFT may not use (10 atoms): 10 s on 4 vCPUs (Intel Xeon).", "r²SCAN single point, 9 runs: from 11 s (10 atoms, 144 k-points, light settings) to 54 s (20 atoms, 72 k-points, spin-polarised, light settings) on 4 vCPUs (AMD EPYC), summing to 4.3 min.", "r²SCAN single point, 2 runs (20 atoms, 72 k-points, spin-polarised, light settings): 23 to 30 s each on 16 vCPUs (AMD EPYC).", "r²SCAN relaxation (10 atoms, 192 k-points, 6 steps): 13 s on 16 vCPUs (AMD EPYC).", "r²SCAN single point with band energies (10 atoms, 196 k-points, bands at 121 k-points): 16 s on 16 vCPUs (AMD EPYC).", "r²SCAN single point with density of states (10 atoms, 147 k-points, 1,176-point k-mesh for the density of states): 15 s on 16 vCPUs (AMD EPYC).", "r²SCAN+SOC single point with density of states (10 atoms, 147 k-points, 1,176-point k-mesh for the density of states): 49 s on 16 vCPUs (AMD EPYC).", "Together these used 57 vCPU-minutes."]}}